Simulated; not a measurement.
{"what": "The least recoil energy that knocks TiO off a surface, as in sputtering and in the ion step of plasma atomic layer etching", "surface": "bare TiN(100), then modified (N replaced by O: 8 in the cell, or 11.2 per nm²)", "kick": "It's given to the group TiO, led by its Ti, with ligands that it shared with its neighbours, along the outward normal. All its atoms get the same velocity, whereas a real collision usually hits one. Of a recoil of the Ti alone, only 75% would be the motion of the group as a whole, so its threshold could be quite different.", "series": "Other records change the material, its ending, the modifier, its coverage, the kicked atoms or the angle.", "method": "Born–Oppenheimer molecular dynamics in plane-wave PAW DFT, with r²SCAN in VASP, a cutoff of 400 eV and no dipole correction. It has a shifted 2×2 mesh, Gaussian smearing of 0.2 eV, whose free energy it follows, and the PAW files N, O and Ti_pv.", "search": "The kicked atoms are given one common velocity, and the rest start still, at 0 K. Velocity Verlet moves them on VASP's forces, with no thermostat and a time step that keeps each move under about 0.1 Å. As bonds stretch, the electrons are solved again from spin-polarised starts, and a lower state is taken. A trial near the threshold then goes back to about where that state became the lower. The energy that it still gains is added to the outward motion of the kicked atoms and their ligands. A trial ends once the leading atom has turned back, or has come clear, with whatever it carries, by 2.5 Å more than the covalent radii's sum and at least 4 Å, or by 0.8 Å less once it's over the whole slab and pulled by under 0.2 eV/Å. One that does neither in 1.6 ps or 700 steps, or that nears the slab's next image, counts as not leaving. One that is clear counts as leaving if it has energy to spare. That is its kinetic energy along the normal, less the binding that remains and the numerical drift of the total energy, of which a hot molecule, or one with atoms that weren't kicked, is charged only its rise's share. The binding comes from the slab and the fragment calculated apart, each neutral and as it stands. Kicks are tried until one that takes it off and one that doesn't lie within 6%. That assumes that a stronger kick never does less, which can fail where the atom runs into others or can take them with it. Where that seemed likely, a weaker kick was tried too.", "limits": "This is one site and one direction, and counts only the first flight. What leaves is taken to be neutral, and the electrons stay in their lowest state that was found. Their total spin is free to change, which a real flight may be too quick for, and would then cost more. There are no vibrations, which would spread the threshold, and no spin–orbit coupling, which would lower it for a heavy open-shell atom. It isn't the ion energy at which sputtering begins, since an ion passes on only part of its energy, and that has to be turned outwards.", "check_against_measurements": "Three thresholds in r²SCAN were checked against electron-beam damage. A threshold's largest part is the energy to free an atom, which was checked by 24 elements' cohesive energies, without zero-point or spin–orbit terms. In r²SCAN those are a mean of 0.36 eV (6%) off, and the differences between elements 0.51 eV (25%), of which 94% have the right sign. The three thresholds meet the marks that were set beforehand, and those differences miss theirs, of 20%. Neither check has a surface of this sort, so it's unchecked.", "slab": "Ti₃₂N₂₄O₈, over 71 Å². The slab was cut from the bulk crystal, with 4 atomic layers. The lowest 2 are held at the bulk's places. The modified layer is the lowest, in r²SCAN+rVV10 in our DFT code, of those that learned potentials proposed after 17,335 trial structures. A plasma leaves a layer that is less ordered, and often thicker. Its lattice is r²SCAN+rVV10's, from our DFT code. Its free atoms were relaxed in r²SCAN in VASP, to a largest force of 0.04 eV/Å.", "threshold_in_r²SCAN": {"eV": 7.85, "between_eV": [7.64, 8.06], "found": "as the middle of those two kicks, to within 2.7%", "the_Ti_leaves_just_above_it_as": "Ti"}, "the_kicked_atoms": {"about": "In r²SCAN, before the kick. Bonds are judged by distance, up to 1.25 times the covalent radii's sum, but none is counted between a compound's cations, and only one for an H on a non-metal. Bader's charges scatter by about 0.1 e between like atoms.", "kicked_mass_Da": 63.9, "depth_of_the_Ti_under_the_highest_atom_Å": 0.91, "bonds_to_the_rest_Å": {"Ti–N": [2.05], "Ti–O": [2.12, 2.12, 2.31], "O–Ti": [2.06, 2.13, 2.13]}, "bonds_within_the_group_Å": {"Ti–O": [2.09]}, "Bader_charges_e": {"the_kicked_Ti": 1.48, "the_whole_group": 0.14, "mean_of_the_atoms_that_hold_it": {"N": -1.79, "O": -1.42, "Ti": 1.45}}}, "frozen_removal_energy": {"about": "The energy to take the kicked atoms far away with every atom frozen, theirs and the slab's, as single points on the r²SCAN structure. The slab and the free atoms are each neutral, and each the lowest that a few starting spins led to. The other methods start from r²SCAN's electronic states, and only rVV10 has long-range dispersion. Nothing relaxes, so it's more than a desorption energy.", "eV": {"r²SCAN": 9.69, "r²SCAN+rVV10": 10.08, "PBEsol": 10.68, "RPBE": 8.4}, "the_methods": "agree that it costs energy", "spread_eV": 2.28, "spread_%_of_r²SCAN's": 23.5, "moments_in_r²SCAN_μB": {"free TiO": 2, "the slab that is left": 2.6}, "note": "The slab that is left has 0.0 μB in PBEsol and 1.0 μB in RPBE."}, "trials_in_r²SCAN": [{"kick_eV": 6.494, "outcome": "the Ti turned back", "after_fs": 215, "steps_calculated": 96, "highest_rise_of_the_group's_centre_Å": 2.65, "drift_of_the_total_energy_%_of_the_kick": 0.9}, {"kick_eV": 7.64, "outcome": "the Ti turned back", "after_fs": 241, "steps_calculated": 93, "highest_rise_of_the_group's_centre_Å": 3.24, "drift_of_the_total_energy_%_of_the_kick": -0.8}, {"kick_eV": 8.06, "outcome": "Ti leaves", "kicked_atoms_that_the_Ti_left_behind": ["O"], "after_fs": 225, "steps_calculated": 90, "highest_rise_of_the_group's_centre_Å": 3.89, "kinetic_energy_along_the_normal_eV": 0.23, "binding_that_remains_eV": 0.11, "spare_eV": 0.07, "gained_by_changes_of_spin_state_eV": 0.03, "drift_of_the_total_energy_%_of_the_kick": 0.7}, {"kick_eV": 8.503, "outcome": "Ti leaves", "kicked_atoms_that_the_Ti_left_behind": ["O"], "after_fs": 166, "steps_calculated": 72, "highest_rise_of_the_group's_centre_Å": 3.58, "kinetic_energy_along_the_normal_eV": 0.65, "binding_that_remains_eV": 0.12, "spare_eV": 0.56, "gained_by_changes_of_spin_state_eV": 0.05, "drift_of_the_total_energy_%_of_the_kick": -0.4}, {"kick_eV": 13.87, "outcome": "TiO leaves", "after_fs": 93, "steps_calculated": 57, "highest_rise_of_the_group's_centre_Å": 4.49, "kinetic_energy_along_the_normal_eV": 5.91, "binding_that_remains_eV": 0.29, "spare_eV": 5.58, "gained_by_changes_of_spin_state_eV": 0.04, "drift_of_the_total_energy_%_of_the_kick": 0.3}], "the_slowest_flight_that_left": {"about": "In r²SCAN, after the kick of 8.06 eV. The rise, the kinetic energy and the pull are along the normal, for the centre of mass of the kicked atoms with any ligands that hung on them, less any that have broken away. Their moment is that within the PAW spheres, which hold only part of it.", "columns": ["fs", "rise_Å", "kinetic_energy_eV", "the_cell's_potential_energy_eV", "pull_back_eV_per_Å", "moment_μB"], "rows": [[12.44, 0.59, 6.28, 1.71, 4.17, 0.94], [24.57, 1.07, 4.28, 3.16, 4.06, 1.17], [40.35, 1.57, 2.56, 4.54, 2.75, 1.27], [59.23, 2.01, 1.22, 5.03, 3.43, 1.87], [95.62, 2.54, 0.94, 5.44, -0.56, 2.42], [129.31, 3.01, 0.34, 6.39, 1.19, 2.44], [177.02, 3.51, 0.39, 6.33, 0.59, 2.54]], "hardest_pull_eV_per_Å": 4.38, "at_a_rise_of_Å": 0.41, "as_Ti_comes_clear": {"angle_from_the_normal_deg": 51, "kinetic_energy_of_its_sideways_motion_eV": 0.35, "kinetic_energy_of_the_slab_eV": 1.34, "largest_move_of_an_atom_of_the_slab_Å": 0.57}}, "tests_of_the_method": {"The frozen removal energy in r²SCAN on a shifted 4×4 mesh": {"eV": 9.69, "difference_eV": 0.0, "difference_%": 0.0}, "The frozen removal energy in r²SCAN with harder or semicore PAW files at 600 eV": {"eV": 9.77, "difference_eV": 0.08, "difference_%": 0.8}}, "structure": {"about": "In Å, with atoms counted from 0.", "cell": [[8.449, 0.0, 0.0], [0.0, 8.449, 0.0], [0.0, 0.0, 21.2]], "symbols": ["Ti", "Ti", "Ti", "Ti", "Ti", "Ti", "Ti", "Ti", "N", "N", "N", "N", "N", "N", "N", "N", "Ti", "Ti", "Ti", "Ti", "Ti", "Ti", "Ti", "Ti", "N", "N", "N", "N", "N", "N", "N", "N", "Ti", "Ti", "Ti", "Ti", "N", "N", "N", "N", "Ti", "Ti", "Ti", "Ti", "Ti", "Ti", "N", "Ti", "Ti", "Ti", "Ti", "N", "N", "O", "O", "O", "Ti", "Ti", "O", "O", "O", "O", "N", "O"], "positions": [[2.112, 4.224, 2.0], [4.224, 6.336, 2.0], [2.112, 0.0, 2.0], [4.224, 2.112, 2.0], [6.336, 4.224, 2.0], [0.0, 6.336, 2.0], [6.336, 0.0, 2.0], [0.0, 2.112, 2.0], [4.224, 4.224, 2.0], [6.336, 6.336, 2.0], [4.224, 0.0, 2.0], [6.336, 2.112, 2.0], [0.0, 4.224, 2.0], [2.112, 6.336, 2.0], [0.0, 0.0, 2.0], [2.112, 2.112, 2.0], [4.224, 4.224, 4.112], [6.336, 6.336, 4.112], [4.224, 0.0, 4.112], [6.336, 2.112, 4.112], [0.0, 4.224, 4.112], [2.112, 6.336, 4.112], [0.0, 0.0, 4.112], [2.112, 2.112, 4.112], [6.336, 4.224, 4.112], [0.0, 6.336, 4.112], [6.336, 0.0, 4.112], [0.0, 2.112, 4.112], [2.112, 4.224, 4.112], [4.224, 6.336, 4.112], [2.112, 0.0, 4.112], [4.224, 2.112, 4.112], [6.432, 4.245, 6.244], [0.0, 6.35, 6.171], [6.334, -0.014, 6.223], [0.0, 2.102, 6.374], [0.0, 4.239, 6.237], [2.095, 6.334, 6.252], [0.0, -0.006, 6.265], [2.134, 2.121, 6.263], [0.0, 0.125, 8.272], [2.002, 2.12, 8.264], [10.564, -0.014, 6.224], [4.224, 2.021, 6.181], [10.466, -4.204, 6.245], [4.224, -2.067, 6.271], [4.224, 0.005, 6.252], [4.224, -0.2, 8.295], [6.446, 2.12, 8.264], [4.224, -3.937, 8.329], [6.137, -2.107, 8.271], [6.315, 2.121, 6.263], [6.353, -2.115, 6.253], [6.311, -4.217, 8.455], [2.118, 8.452, 8.466], [4.224, 2.107, 8.32], [0.0, 4.13, 8.27], [2.31, 6.342, 8.271], [4.224, -2.078, 9.205], [-0.001, 6.335, 8.36], [2.137, 4.232, 8.455], [6.331, 0.003, 8.466], [8.448, 2.128, 8.628], [4.224, -4.271, 6.286]], "held_atoms": [0, 1, 2, 3, 4, 5, 6, 7, 8, 9, 10, 11, 12, 13, 14, 15, 16, 17, 18, 19, 20, 21, 22, 23, 24, 25, 26, 27, 28, 29, 30, 31], "kicked_atoms": [47, 58], "direction_of_the_kick": [0, 0, 1], "moves_of_over_0.2_Å_by_the_end_of_the_trial_at_8.06_eV": {"Ti 47": [0.0, -1.68, 5.1], "O 54": [-0.13, 0.13, -0.11], "O 55": [0.01, 0.22, 0.07], "O 58": [0.06, -0.5, 0.27], "O 61": [0.13, 0.12, -0.13], "N 62": [0.0, 0.07, -0.2]}}, "run_times": ["r²SCAN relaxation in VASP (64 atoms): 1,088 s on 32 vCPUs (Intel Xeon).", "single point in VASP (r²SCAN), 9 runs (62 to 64 atoms): 180 to 3,348 s each on 32 vCPUs (AMD EPYC, Intel Xeon).", "single points of a free atom or molecule in VASP, in several spin states (r²SCAN), 4 runs (1 to 2 atoms): 272 to 1,972 s each on 16 vCPUs (AMD EPYC, Intel Xeon).", "a leg of a r²SCAN trajectory in VASP, 19 runs (64 atoms): 1,569 to 11,139 s each on 32 vCPUs (AMD EPYC, Intel Xeon).", "single points in VASP (r²SCAN, r²SCAN+rVV10, PBEsol, RPBE), 2 runs (62 to 64 atoms): 181 to 956 s each on 32 vCPUs (AMD EPYC, Intel Xeon).", "single points of a free atom or molecule in VASP, in several spin states (r²SCAN, r²SCAN+rVV10, PBEsol, RPBE) (2 atoms): 352 s on 16 vCPUs (Intel Xeon).", "r²SCAN single point in VASP, with Bader's charges by critic2 (64 atoms): 155 s on 32 vCPUs (AMD EPYC)."]}